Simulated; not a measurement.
{"formula": "LaNbO4", "space_group": "C2/c", "property": "quasiparticle band gap", "method": {"name": "G₀W₀ from r²SCAN, without phonons or spin–orbit coupling, but for the values that name the coupling", "program": "dft", "known_error": "In our tests on 47 oxides of early transition metals, G₀W₀ from r²SCAN was nearly always too wide: by 0.3 eV on average against ten band gaps, and by 1.2 against 37 edges of absorption. With Ti, V or Cr that is probably partly because our basis is incomplete."}, "notes": ["r²SCAN puts the empty f levels of La among the d levels and mixes the two, which GW on fixed orbitals can't undo. Where those states form the conduction bottom, the gap can come out too wide. In our tests on eleven such crystals, a start from HSE06 gave from 0.7 eV less to 0.5 more than one from r²SCAN, and 0.2 less in the median, where in other wide gaps it gives 0.2 to 0.5 more.", "For the gap with spin–orbit coupling, each band edge is moved as the coupling moves it in r²SCAN.", "Excitons absorb light below this gap: by some tens of meV in a covalent semiconductor, by up to several tenths of an eV in an oxide, and by 1 to 4 eV where molecular ions or separate groups, such as NO₂⁻ or VO₄³⁻, hold them.", "The DFT code gives the quasiparticle levels, and our own scripts extrapolate them in plane waves and k-points and interpolate them onto a denser mesh of k-points.", "Coordinates of k are in the reciprocal axes of the conventional cell."], "caution": "Some of these results are doubtful; see the notes after them.", "structure": {"cell": {"a": 7.4, "b": 11.562, "c": 5.24, "beta": 131.51}, "sites": [["La", "4e", 0, 0.1287, 0.25], ["Nb", "4e", 0, 0.6069, 0.25], ["O", "8f", 0.1496, 0.2949, 0.6601], ["O", "8f", 0.2385, 0.4665, 0.1791]], "relaxed_in": "r²SCAN", "starting_structure": "a measured one from the Crystallography Open Database"}, "values": {"band_gap_eV": 5.84, "gap_type": "indirect, but nearly direct", "valence_top_at": "Γ", "conduction_bottom_at": "zone-boundary point k = (0, 1, 0)", "least_direct_gap_eV": 5.9, "least_direct_gap_at": "zone-boundary point k = (0, 1, 0)", "numerical_error_eV": 0.08, "quasiparticle_weight_at_valence_top": 0.76, "quasiparticle_weight_at_conduction_bottom": 0.81, "gap_between_the_same_states_in_r²SCAN_eV": 4.32, "gap_between_the_same_states_with_bare_exchange_eV": 14.8, "band_gap_with_spin_orbit_eV": 5.84, "least_direct_gap_with_spin_orbit_eV": 5.9}, "measured": ["Measured: band gap 4.35 eV (monoclinic fergusonite, powder, UV-vis diffuse reflectance).", "Measured: optical gap 4.35 eV (from a fit that allows for excitons, at an unstated temperature, by diffuse reflectance, on a powder)."], "ground_state": {"method": "r²SCAN", "program": "dft", "energy_above_hull_meV_per_atom": 0, "band_gap_eV": 4.32, "magnetic_order": "none"}, "notes_on_the_results": {"notes": ["Other k-points, in another valley or along a flat band, lie so near an edge in energy that whether the gap is direct is too close to tell.", "On 48 k-points, with the screening and the empty bands cut off at 100 eV, G₀W₀'s gap is an unconverged 5.54 eV. Extrapolating the mesh, from 16 and 48 points, changes that by 0.00 eV. Extrapolating the basis, by runs with harder PAW files and cutoffs of up to 260 eV on a coarser mesh, and by a remainder that is fitted to higher cutoffs in small cells, changes it by +0.30 eV. The numerical error is about ±0.08 eV, mostly from the basis.", "Spin–orbit coupling changes r²SCAN's gap by under 0.02 eV."]}, "run_times": {"this_property": ["G₀W₀@r²SCAN quasiparticle energies with their ground state, 4 runs (12 atoms): from 78 s (6 k-points, 429 bands, 100 eV screening cutoff) to 7.7 min (6 k-points, 856 bands, 165 eV screening cutoff) on 4 vCPUs (Intel Xeon), summing to 18 min.", "G₀W₀@r²SCAN quasiparticle energies with their ground state, 2 runs (12 atoms): 8.4 min (6 k-points, 1,646 bands, 260 eV screening cutoff) and 11 min (48 k-points, 429 bands, 100 eV screening cutoff) on 16 vCPUs (Intel Xeon).", "r²SCAN single point with band energies, 2 runs (12 atoms, 60 k-points): 3 s (bands at 1 k-point) and 11 s (bands at 15 k-points) on 4 vCPUs.", "r²SCAN+SOC single point with band energies (12 atoms, 60 k-points, with a search for the band edges): 74 s on 16 vCPUs (AMD EPYC).", "Together these used 6.7 vCPU-hours."]}}